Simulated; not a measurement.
{"formula": "HfZrO4", "space_group": "P-1", "property": "point defect", "of": {"defect": "F on O's site", "site": ["O", "2i", 0.429, 0.1673, 0.3436]}, "method": {"name": "HSE06 supercell at one k-point, with the atoms relaxed from where r²SCAN left them after a search in PBEsol, and corrected for its size, with r²SCAN's changes of energy in a larger supercell of 144 atoms", "program": "VASP 6.6.1, with our DFT code for the band gap and the permittivities, and pydefect 0.10.1 for the correction", "known_error": "Twenty donors' levels were 0.13 eV from measured ones on average, but the eight deeper than 0.1 eV were 0.3 off and the worst 1.2; those tests had no larger supercell and no relaxation in the hybrid."}, "notes": ["Only the nearest neighbours are listed, so longer bonds may be left out. An element's sites are numbered in the order in which the structure lists them.", "The remaining notes are on the crystal's structure and ground state.", "The gap in r²SCAN is typically 20 to 30% too narrow, by our tests."], "caution": "Some of these results are doubtful; see the notes after them.", "values": {"host_band_gap_eV": 5.43, "stable_charges": [1, 0], "further_charges_may_be_stable": true, "transition_levels": [{"charges": "+1/0", "above_valence_band_eV": null, "below_conduction_band_eV": null}]}, "structure": {"cell": {"a": 5.134, "b": 5.204, "c": 5.313, "alpha": 89.89, "beta": 80.57, "gamma": 89.85}, "sites": [["Hf", "2i", 0.223, 0.4588, 0.2084], ["Zr", "2i", 0.2246, 0.0427, 0.7095], ["O", "2i", 0.0505, 0.7553, 0.9783], ["O", "2i", 0.052, 0.7404, 0.4781], ["O", "2i", 0.429, 0.1673, 0.3436], ["O", "2i", 0.4319, 0.3343, 0.8448]], "relaxed_in": "r²SCAN", "starting_structure": "an ordered model of a disordered alloy, made by putting other elements into a structure from the Materials Project or the Crystallography Open Database and relaxing it with the learned potential PET-OMat"}, "ground_state": {"method": "r²SCAN", "program": "our DFT code", "energy_above_hull_meV_per_atom": 0, "magnetic_order": "none"}, "notes_on_the_results": {"notes": ["Charges from +1 to −1 were calculated, in a supercell of 72 atoms whose images lie 9.5 Å apart. There, at one mean-value k-point, away from Γ, VASP relaxed 53 defect structures with PBEsol, and then, with r²SCAN, the best at each charge that the defect held. A relaxation stops, often at its first step in the second functional, once it is predicted to gain under 4 meV more in the first or 8 meV in the second, and that gain is counted. One that runs out of steps may have up to 50 meV left. The size correction (after Kumagai and Oba) uses a static permittivity of 16 to 21 by axis. Each of three sites of O had its own search through the charges. The numbers here are for the site O3, on which the defect costs least in r²SCAN, to within 0.05 eV, at a charge of 0. Of the four sites that O has, only three were calculated.", "VASP then relaxed the perfect cell and two of the defect's structures in HSE06, on the same lattice. The perfect cell's atoms moved by up to 0.01 Å, which gained 0.03 eV, and the defect's structures were given the same moves beforehand. The valence-band top is the perfect cell's highest level, moved by r²SCAN's step from its k-point to the true top. The gap of 5.43 eV is HSE06's by our DFT code on r²SCAN's structure, plus the 0.05 eV by which relaxing widened it at the cell's k-point. These values leave out spin–orbit coupling, which hardly changes the ground state's gap.", "With r²SCAN, VASP also relaxed the states that are stable or nearly so in a larger supercell, of 144 atoms whose images lie 12.4 Å apart, and corrected them likewise. That changed their energies by 0.00 eV at +1 and +0.01 eV at 0. HSE06 wasn't run in that cell, and its energies at those charges are given the same changes.", "As the Fermi level rises through the gap, the defect's charge goes from +1 to 0. (+1/0) isn't settled: at a charge of 0, the study in r²SCAN, with self-interaction taken out, traps its electron, and the hybrid binds it less than that study does, and by under 0.6 eV if at all, starting from a structure from that study. It isn't known whether the defect can turn negative.", "Counting from the valence-band top, the study from r²SCAN's energies, in HSE06's gap of 5.38 eV on r²SCAN's structure, has (+1/0) at 4.88 eV. That study's energy at a charge of 0 isn't plain r²SCAN's, whose self-interaction tends to spread a carrier. The trapped electron's energy is taken from its orbital, as calculated in the same structure without that carrier.", "At a charge of +1, it has 1 Hf at 2.17 Å, 2 Zr at 2.18 to 2.29 Å and 2 O at 2.48 to 2.57 Å, where O had 1 Hf at 2.05 Å, 2 Zr at 2.06 to 2.14 Å and 2 O at 2.53 to 2.57 Å.", "The defect's own relaxation in HSE06 gained 0.01 eV at +1. With self-interaction taken out, the study in r²SCAN traps an electron 0.50 eV from the conduction-band bottom, at a charge of 0. Methods can differ by half an eV or more on such a carrier, even on one structure.", "The levels on the other sites are only for information, and are from r²SCAN's energies in the first supercell, counted from HSE06's valence-band top. On O2 it costs 0.40 eV more in mid-gap, and has (+1/0) at 4.95 eV; (0/−2) unsettled at 5.31 eV. On O1 it costs 0.52 eV more in mid-gap, and has (+1/0) at 4.92 eV.", "These further numbers aren't settled. A state at a charge of 0 isn't counted, since a carrier is bound less than in r²SCAN with its self-interaction taken out. If it is counted, then by HSE06's own states, at +1 and 0, (+1/0) lies 0.24 eV below the conduction-band bottom.", "No starting structure put a second electron into the first one's distortion, so a state with two may lie lower than any here, which would deepen its level or add one.", "HSE06 often makes so wide a gap too narrow, by a few tenths of an eV or, in the widest, by over 2 eV, so levels may lie further from one edge or both than is given, and one just inside the true gap may be missed."]}, "run_times": {"this_property": ["Our DFT code, r²SCAN single point (12 atoms, 72 k-points): 6 s on 4 vCPUs (AMD EPYC).", "Our DFT code, HSE06 single point with band energies (12 atoms, 48 k-points, bands at 5 k-points): 41 s on 16 vCPUs (AMD EPYC).", "Our DFT code, r²SCAN single point with band energies (12 atoms, 160 k-points, bands at 4 k-points): 9 s on 4 vCPUs (AMD EPYC).", "Our DFT code, r²SCAN DFPT Γ-point phonons, permittivity and Born charges with their ground state (12 atoms, 72 k-points, further k-points of its own for the field's response): 25 s on 16 vCPUs (AMD EPYC).", "pydefect, finite-size charge corrections, 78 runs: 2 to 4 s each on 4 vCPUs, summing to 2.9 min.", "Its runs, timed or not, include those on the perfect crystal, and the semilocal search for the defect's structures."]}}